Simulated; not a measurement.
{"formula": "MgNi2RuC", "space_group": "P4/mmm", "property": "Mössbauer parameters", "of": {"nucleus": "99Ru"}, "method": {"name": "r²SCAN", "program": "dft", "known_error": "In our tests its isomer shifts missed 11 measured ones by 0.06 mm/s on average, of a range of 1.9."}, "notes": ["The parameters are for atoms at rest. Velocities are for the γ ray of 89.4 keV. The coupling is eQVzz, for the excited level's tabulated quadrupole moment Q of +231 mb (Stone, IAEA, INDC(NDS)-0833, 2021).", "The isomer shift is against Ru metal, from the density at the nucleus by a straight line that is fitted to the measured shifts of 11 sites. Four of those are complex ions, which we calculated in salts of our own choice. We haven't compared this nucleus's calculated couplings with measured ones."], "structure": {"cell": {"a": 3.807, "c": 3.976}, "sites": [["Mg", "1a", 0, 0, 0], ["Ni", "2e", 0, 0.5, 0.5], ["Ru", "1c", 0.5, 0.5, 0], ["C", "1d", 0.5, 0.5, 0.5]], "relaxed_in": "r²SCAN", "starting_structure": "a calculated one from the Alexandria database"}, "values": {"sites": {"Ru": {"isomer_shift_mm_per_s": -0.38, "quadrupole_coupling_mm_per_s": -0.51, "Vzz_1e21_V_per_m2": -6.6, "asymmetry": 0, "Vzz_axis": "along c (towards a neighbouring C)"}}}, "ground_state": {"method": "r²SCAN", "program": "dft", "energy_above_hull_meV_per_atom": 11, "magnetic_order": "none"}, "notes_on_the_results": {"notes": ["By Löwdin's projections, Ru's d orbitals hold 7.59 electrons, and dxy + dx²−y² − (dxz + dyz)/2 − dz² is +0.71, with z along the axis of Vzz. These counts move charge from anions to cations, so they compare only between sites with like neighbours, and to about 0.03 electron. A positive imbalance makes Vzz more positive, but uneven p orbitals, which aren't counted, often outweigh it."]}, "run_times": {"this_property": ["r²SCAN single point with electric field gradients, 2 runs (5 atoms): 18 s (3,136 k-points) and 36 s (6,750 k-points) on 4 vCPUs (AMD EPYC).", "r²SCAN single point (5 atoms, 1,458 k-points): 12 s on 4 vCPUs (AMD EPYC).", "Together these used 4.4 vCPU-minutes."]}}